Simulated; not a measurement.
{"material": "AlN with Zn on 8.33% of the cation sites and Zr on 8.33% of the cation sites, as a (0001) film at +1% biaxial strain", "wanted": "its permittivity, stiffness and piezoelectric constants", "series": ["AlN with 4 X on cation sites and 4 Zr on cation sites, in a cell of 48 formula units, as a film at +1% strain: the element X changes", "AlN with 4 Zn on cation sites and 4 X on cation sites, in a cell of 48 formula units, as a film at +1% strain: the element X changes", "AlN with 4 Zn on cation sites and 4 Zr on cation sites, in a cell of 48 formula units, as a film: the strain changes", "AlN with n Zn on cation sites and n Zr on cation sites, in a cell of 48 formula units, as a film at +1% strain: the number n changes"], "method": "Plane-wave PAW DFT in our DFT code, at 0 K, in a neutral periodic cell of 48 formula units, Al40Zn4Zr4N48, with a smooth cutoff centred at 570 eV (510 in HSE06). Structures were searched with the learned potential PET-MAD, and relaxed on the forces of r²SCAN+rVV10. The cations are in one fixed quasi-random arrangement. The film is a bulk cell with no surfaces, whose plane is held at this strain from the same composition's stress-free wurtzite phase (positive is tensile). Its height is free. Values in r²SCAN, PBEsol and LDA are each relaxed again in that functional, on its own lattice. Gaps are between the last filled and the first empty level on four k-points that include Γ, after a search for lower electronic states, and HSE06's are on the r²SCAN+rVV10 structures. Optical permittivities and Born charges are by perturbation theory, on k-points that our DFT code refines. The ions' harmonic response, the stiffness and the Berry phases are by finite differences on the k-point (¼, ¼, ¼).", "definitions": "Permittivities are relative and at fixed strain, stiffnesses are at fixed field, and piezoelectric constants are the proper ones. All are those of one domain, with no part from moving walls, hopping defects or a change of phase. Axis 3 is c, from a cation to the anion that it bonds along c, and the tensors are averaged about it. d33f = e33/C33 and e31f = e31 − e33·C13/C33 are a clamped film's, kt² = e33²/(e33² + ε₀·ε33·C33), and the sound speed is the longitudinal one at open circuit. Stiffnesses are the slopes of the stress in the strained state, and C13 is that of σ3. The effective polar frequency is that at which one vibration with all the Born charges' strength would give the ions' part of the permittivity. The shifts are means along axis 3, for a field or a strain along it, and linearity is tested only there. Coordinations are Hoppe's effective ones.", "known_errors": ["Mean errors of r²SCAN+rVV10 against measurements at room temperature, with marks that were set beforehand: undoped wurtzites' stiffness, 5% on 15 values (mark 10%); undoped wurtzites' piezoelectric constants, 17% on 6 values (mark 20%); undoped wurtzites' static permittivity, 8% on 5 values (mark 15%); AlScN's stiffness, 5% on 14 values (mark 10%) and 8% on 6 changes with doping (mark 50%); AlScN's piezoelectric constants e, 10% on 11 values (mark 20%) and 22% on 2 changes with doping (mark 50%); AlScN's piezoelectric constants d, 13% on 7 values (mark 30%); d33 in wurtzite alloys other than AlScN, 57% on 4 values (mark 30%), which misses; their gain in d33, 37% on 6 changes with doping (mark 50%); AlN alloys' coupling, 36% on 7 values (mark 30%) and 65% on 2 changes with doping (mark 50%), which misses; AlN alloys' sound speed, 6% on 5 values (mark 7%) and 20% on 3 changes with doping (mark 50%); AlN alloys' static permittivity, 19% on 8 values (mark 20%); wurtzites' optical permittivity, 12% on 11 values (mark 10%) and 37% on 5 changes with doping (mark 50%), which misses.", "For AlN and its alloys alone, the sizes were off by these amounts: static permittivity −35 to +15% (9 values); constants e −13 to +24% (14 values); constants d −22 to +28% (9 values); coupling −4 to +94% (7 values); stiffness −16 to +14% (19 values); optical permittivity −6 to −3% (3 values).", "Most alloys' measured values are films' or resonators', and laboratories differ by up to about half, so that error may not all be the method's. Strained films, GaN's piezoelectric constants and hosts other than AlN, GaN and ZnO weren't checked against measurements.", "Against denser k-meshes, in three alloys, the semilocal permittivities, stiffnesses and e33 moved by 0.2% at most, and the shears' e by under 2%.", "In 8 polar cells VASP, along our DFT code's patterns of shifts, differed on average by 12.6% in the ions' part of ε33, 1.2% in e33 and 0.3% in C33.", "In 12 nitride alloys, the standard deviation between two or three quasi-random arrangements was 0 to 8% in e33, 1 to 12% in d33f and 0 to 5% in ε33."], "phases": {"wurtzite": {"static_permittivity_33": {"r²SCAN+rVV10": 12.0, "r²SCAN": 12.06, "PBEsol": 12.96, "LDA": 12.6}, "static_permittivity_11": {"r²SCAN+rVV10": 9.01, "r²SCAN": 9.04, "PBEsol": 9.56, "LDA": 9.33}, "optical_permittivity_33": {"r²SCAN+rVV10": 4.98, "r²SCAN": 4.96, "PBEsol": 5.47, "LDA": 5.37}, "optical_permittivity_11": {"r²SCAN+rVV10": 4.72, "r²SCAN": 4.7, "PBEsol": 5.14, "LDA": 5.05}, "e33_C_per_m2": {"r²SCAN+rVV10": 1.98, "r²SCAN": 1.91, "PBEsol": 2.1, "LDA": 2.19}, "e31_C_per_m2": {"r²SCAN+rVV10": -0.59, "r²SCAN": -0.57, "PBEsol": -0.64, "LDA": -0.67}, "e15_C_per_m2": {"r²SCAN+rVV10": -0.26, "r²SCAN": -0.24, "PBEsol": -0.28, "LDA": -0.3}, "d33f_pm_per_V": {"r²SCAN+rVV10": 6.69, "r²SCAN": 6.45, "PBEsol": 7.8, "LDA": 7.76}, "e31f_C_per_m2": {"r²SCAN+rVV10": -1.36, "r²SCAN": -1.28, "PBEsol": -1.52, "LDA": -1.61}, "thickness_coupling_kt2_percent": {"r²SCAN+rVV10": 11.1, "r²SCAN": 10.4, "PBEsol": 12.5, "LDA": 13.2}, "C33_GPa": {"r²SCAN+rVV10": 296, "r²SCAN": 296, "PBEsol": 270, "LDA": 282}, "C11_GPa": {"r²SCAN+rVV10": 344, "r²SCAN": 342, "PBEsol": 322, "LDA": 338}, "C12_GPa": {"r²SCAN+rVV10": 132, "r²SCAN": 128, "PBEsol": 128, "LDA": 136}, "C13_GPa": {"r²SCAN+rVV10": 114, "r²SCAN": 111, "PBEsol": 113, "LDA": 120}, "C44_GPa": {"r²SCAN+rVV10": 109, "r²SCAN": 110, "PBEsol": 100, "LDA": 104}, "sound_speed_along_c_km_per_s": {"r²SCAN+rVV10": 9.44, "r²SCAN": 9.43, "PBEsol": 9.1, "LDA": 9.23}, "gap_eV": {"r²SCAN+rVV10": 2.67, "r²SCAN": 2.69, "PBEsol": 2.31, "LDA": 2.28, "HSE06": 3.5}, "lattice_constants_A": {"r²SCAN+rVV10": [3.196, 4.975], "r²SCAN": [3.2, 4.984], "PBEsol": [3.203, 4.975], "LDA": [3.178, 4.933]}, "what_explains_them_in_r²SCAN+rVV10": {"c_over_a": 1.557, "mean_u": 0.3886, "least_and_most_buckling_of_a_column_A": [0.31, 0.62], "volume_per_cation_site_A3": 22.01, "density_g_per_cm3": 3.738, "by_element": {"Al": {"coordination": 4.0, "bond_A": 1.903, "bader_charge_e": 2.5, "born_charge_11_33_e": [2.59, 2.75], "shift_against_N_pm_per_MV_per_cm": 0.26, "shift_against_N_pm_per_percent_of_strain": 1.06}, "Zn": {"coordination": 3.9, "bond_A": 2.048, "bader_charge_e": 1.09, "born_charge_11_33_e": [1.83, 2.0], "shift_against_N_pm_per_MV_per_cm": 0.37, "shift_against_N_pm_per_percent_of_strain": 1.1}, "Zr": {"coordination": 4.0, "bond_A": 2.065, "bader_charge_e": 2.3, "born_charge_11_33_e": [3.79, 4.43], "shift_against_N_pm_per_MV_per_cm": 0.49, "shift_against_N_pm_per_percent_of_strain": 2.11}, "N": {"coordination": 3.9, "bond_A": 1.922, "bader_charge_e": -2.36, "born_charge_11_33_e": [-2.62, -2.83]}}, "mean_stress_in_the_plane_GPa": 4.0, "effective_polar_frequency_11_33_per_cm": [614, 517], "ions'_part_of_the_permittivity_33": {"linear": 7.02, "between fields of ±1 MV/cm": 7.01}, "with_the_ions_clamped": {"e33_C_per_m2": -0.48, "C33_GPa": 421}, "ions'_part_of_e33_C_per_m2": {"linear": 2.46, "between strains of ±0.5%": 2.46}}}}, "changes": {"from": "AlN with Zn on 8.33% of the cation sites and Zr on 8.33% of the cation sites, as a (0001) film at 0% biaxial strain", "the wurtzite phase's static permittivity along c": {"r²SCAN+rVV10": 0.31, "r²SCAN": 0.3, "PBEsol": 0.37, "LDA": 0.37, "methods_agree_on_the_sign": "yes"}, "the wurtzite phase's e33, in C/m²": {"r²SCAN+rVV10": 0.22, "r²SCAN": 0.21, "PBEsol": 0.23, "LDA": 0.24, "methods_agree_on_the_sign": "yes"}, "the wurtzite phase's d33 with its plane clamped, in pm/V": {"r²SCAN+rVV10": 1.23, "r²SCAN": 1.18, "PBEsol": 1.5, "LDA": 1.48, "methods_agree_on_the_sign": "yes"}, "the wurtzite phase's thickness coupling kt², in %": {"r²SCAN+rVV10": 2.6, "r²SCAN": 2.5, "PBEsol": 3.0, "LDA": 3.1, "methods_agree_on_the_sign": "yes"}, "the wurtzite phase's C33, in GPa": {"r²SCAN+rVV10": -27, "r²SCAN": -26, "PBEsol": -26, "LDA": -28, "methods_agree_on_the_sign": "yes"}}, "r²SCAN+rVV10_structure_of_the_wurtzite_phase": {"cell_A": [[9.589, 0.0, 0.0], [0.0, 11.072, 0.0], [0.0, 0.0, 9.95]], "fractional_positions": {"Al": "0.9995 0.9999 0.9985; 0.1656 0.2465 0.9988; 0.0020 0.1611 0.2514; 0.1651 0.4078 0.2494; 0.9993 0.9990 0.5023; 0.1638 0.2445 0.5024; 0.0000 0.1653 0.7500; 0.1631 0.4119 0.7541; 0.0057 0.5032 0.9945; 0.1601 0.7560 0.9935; 0.0023 0.6733 0.2542; 0.1636 0.9257 0.2520; 0.9972 0.5006 0.5078; 0.1624 0.7588 0.5054; 0.0003 0.6683 0.7497; 0.1658 0.9203 0.7509; 0.3327 0.0009 0.9970; 0.5010 0.2471 0.9989; 0.3319 0.1668 0.2503; 0.5006 0.4020 0.2472; 0.5032 0.2424 0.5020; 0.3340 0.1642 0.7506; 0.3327 0.4920 0.9977; 0.4989 0.7566 0.9884; 0.4997 0.9299 0.2546; 0.5012 0.7591 0.5102; 0.4992 0.9210 0.7511; 0.8325 0.2434 0.9931; 0.6658 0.1588 0.2519; 0.6689 0.9984 0.5011; 0.8335 0.2453 0.5059; 0.6652 0.1646 0.7507; 0.8348 0.4156 0.7551; 0.6617 0.4981 0.9888; 0.8389 0.7541 0.9929; 0.8367 0.9236 0.2523; 0.6719 0.4977 0.5124; 0.8366 0.7529 0.5077; 0.6690 0.6690 0.7520; 0.8344 0.9188 0.7514", "Zn": "0.3319 0.0027 0.5028; 0.5017 0.4089 0.7531; 0.3310 0.6712 0.7559; 0.6670 0.9997 0.9999", "Zr": "0.3268 0.6701 0.2257; 0.3350 0.4967 0.4996; 0.8377 0.4120 0.2401; 0.6682 0.6742 0.2447", "N": "0.9996 0.0025 0.1909; 0.1617 0.2471 0.1910; 0.9976 0.1650 0.4429; 0.1502 0.4106 0.4399; 0.9991 0.0024 0.6924; 0.1649 0.2485 0.6937; 0.0003 0.1658 0.9412; 0.1653 0.4134 0.9454; 0.0157 0.5100 0.1885; 0.1505 0.7635 0.1876; 0.9993 0.6648 0.4448; 0.1545 0.9151 0.4383; 0.9999 0.4994 0.6981; 0.1557 0.7572 0.6934; 0.0007 0.6660 0.9407; 0.1651 0.9191 0.9435; 0.3309 0.0029 0.1925; 0.5028 0.2414 0.1923; 0.3320 0.1820 0.4374; 0.5193 0.4096 0.4391; 0.3310 0.0001 0.7047; 0.4998 0.2366 0.6886; 0.3322 0.1683 0.9445; 0.4978 0.4144 0.9567; 0.3333 0.4818 0.2011; 0.5005 0.7698 0.1833; 0.3335 0.6802 0.4414; 0.5104 0.9142 0.4414; 0.3216 0.4955 0.6986; 0.5096 0.7548 0.6975; 0.3297 0.6636 0.9772; 0.4896 0.9153 0.9389; 0.6695 0.9981 0.2049; 0.8341 0.2352 0.1880; 0.6710 0.1651 0.4433; 0.8348 0.4154 0.4492; 0.6696 0.9998 0.6926; 0.8344 0.2510 0.6959; 0.6662 0.1764 0.9381; 0.8364 0.4169 0.9536; 0.6548 0.4954 0.1849; 0.8468 0.7580 0.1882; 0.6679 0.6651 0.4525; 0.8354 0.9145 0.4444; 0.6784 0.5049 0.6995; 0.8346 0.7508 0.6963; 0.6678 0.6679 0.9501; 0.8447 0.9130 0.9388"}}, "run_times": ["one phase's search with PET-MAD, and its r²SCAN+rVV10 relaxations in our DFT code, 2 runs (96 atoms): 121 to 228 s each on 8 vCPUs (AMD EPYC).", "one phase's r²SCAN+rVV10 relaxations in our DFT code as a clamped film, with starts and steps from PET-MAD (96 atoms): 211 s on 8 vCPUs (Intel Xeon).", "r²SCAN+rVV10 relaxations and responses to fields and strains, for 1 phase, in our DFT code (96 atoms): 1,761 s on 16 vCPUs (Intel Xeon).", "the phases relaxed again in r²SCAN, in our DFT code, with steps from PET-MAD (96 atoms): 162 s on 8 vCPUs (Intel Xeon).", "r²SCAN relaxations and responses to fields and strains, for 1 phase, in our DFT code (96 atoms): 811 s on 16 vCPUs (Intel Xeon).", "the phases relaxed again in PBEsol, in our DFT code, with steps from PET-MAD (96 atoms): 67 s on 8 vCPUs (Intel Xeon).", "PBEsol relaxations and responses to fields and strains, for 1 phase, in our DFT code (96 atoms): 398 s on 16 vCPUs (AMD EPYC 9755).", "the phases relaxed again in LDA, in our DFT code, with steps from PET-MAD (96 atoms): 64 s on 8 vCPUs (Intel Xeon).", "LDA relaxations and responses to fields and strains, for 1 phase, in our DFT code (96 atoms): 254 s on 16 vCPUs (AMD EPYC).", "HSE06 single points in our DFT code, with a search for lower electronic states (96 atoms): 11 s on one H100."]}